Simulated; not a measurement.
{"formula": "Mg2Pd4GaSn", "space_group": "R-3m", "property": "Bader charges", "method": {"name": "r²SCAN, with Bader's analysis of the density", "program": "our DFT code", "known_error": "In our tests on over 100 crystals, our DFT code's and VASP's mean charges of an element differed by 0.01 e in the median, and by about 0.3 e at most, in perchlorates, where our DFT code's match a calculation with all the electrons."}, "notes": ["Sites are numbered by element in the order of the structure's list, and are given only where an element's atoms differ by 0.05 e or more.", "A Bader charge is not an oxidation state: in a salt it's usually smaller, and in an alloy it also counts how the atoms share the space.", "Our own script averages the atoms' charges, and gives any maximum of the density on a bond between two like atoms of a non-metal or metalloid to those atoms.", "Electrons between the atoms, as in an electride, count as an atom's unless the density has a maximum there.", "The values leave out spin–orbit coupling."], "structure": {"cell": {"a": 4.465, "c": 21.976}, "sites": [["Mg", "6c", 0, 0, 0.2502], ["Pd", "6c", 0, 0, 0.1188], ["Pd", "6c", 0, 0, 0.3713], ["Ga", "3a", 0, 0, 0], ["Sn", "3b", 0, 0, 0.5]], "relaxed_in": "r²SCAN", "starting_structure": "a calculated one from the Alexandria database"}, "values": {"mean_charges_e": {"Mg": 1.61, "Pd": -0.97, "Ga": 0.38, "Sn": 0.25}, "charges_of_unlike_sites_e": {"Pd1": -1.01, "Pd2": -0.92}, "mean_basin_volumes_Å3": {"Mg": 5.4, "Pd": 20.7, "Ga": 13.8, "Sn": 19.1}}, "ground_state": {"method": "r²SCAN", "program": "our DFT code", "energy_above_hull_meV_per_atom": 4, "magnetic_order": "none"}, "run_times": {"this_property": ["Our DFT code, r²SCAN single point with Bader charges (8 atoms, 864 k-points): 21 s on 4 vCPUs (AMD EPYC)."]}}